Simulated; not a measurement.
{"material": "Fm-3m NiSi₂(111) on R-3m Bi(0001)", "family": "joints between two conductors", "design": {"substrate": "Bi", "film": "NiSi2", "fit": 1}, "method": "One abrupt interface between two stoichiometric slabs in vacuum, at 0 K, with the film strained to the substrate. Indices are on the axes of each space group's standard setting. Each crystal was relaxed beforehand in r²SCAN+rVV10 in VASP. The learned potential PET-MAD ranked its faces and endings, and with D3 chose the arrangement, and but for magnetic metals and some other magnets set the film's thinning and inner displacements and each slab's far face, which DFT holds as they are. r²SCAN+rVV10 in our DFT code (PAW, 480 eV, dipole correction) relaxed up to 6 Å on each side of the interface, and the same atoms of each slab alone, for up to three pairs of endings. The values are those of the pair with the highest work of separation less the cost of its two cuts, which is the potential's less what the bare slabs gain in DFT.", "check_against_measurements": {"summary": "The works were compared with published values for 30 pairs. The 6 pairs of solid elements, whose values rest on estimated surface energies, were 0.27 J/m² off (root mean square), but the 24 of a metal on a carbide, nitride or boride, mostly measured as liquid drops and then raised by 28% (the median by which the solid metals' calculated surface energies exceed their liquids' measured surface tensions), were 1.3 J/m² too high on average, and their differences hardly beat predicting none (1.15 against 1.26 J/m²). The work functions of 41 faces, nearly all of elements, were 0.31 eV off, and 0.11 eV too low on average. Works between other compounds, and the distance, are unchecked. About a fifth of the library was added after this comparison: most of its magnets, ordered alloys and semimetals, every crystal of over 24 atoms, and those with Pr, Nd or a noble gas.", "properties": {"work of separation": {"bar": "missed, with an error in a change of 1.18 J/m², against a bar of 0.45 and 1.44 for predicting no change", "least_change_taken_as_resolved": "1.45 J/m²"}, "contact potential": {"bar": "missed, with an error in a change of 0.41 eV, against a bar of 0.30 and 0.82 for predicting no change", "least_change_taken_as_resolved": "0.45 eV"}}}, "warnings": ["Nothing tests how far the two crystals would react in time, or whether this interface could be grown. Other faces, endings or oxygen contents can give very different values."], "caution": "Some of these results are doubtful; see the notes after them.", "substrate": {"formula": "Bi", "space_group": "R-3m", "lattice_lengths_A": [4.524, 4.524, 12.052], "face": "(0001)", "cells_in_the_ending": 1, "outer_planes_before_relaxing": "Bi, Bi at 1.6 Å", "bare_work_function_eV": 4.11}, "film": {"formula": "NiSi2", "space_group": "Fm-3m", "lattice_lengths_A": [5.375, 5.375, 5.375], "face": "(111)", "cells_in_the_ending": 1, "outer_planes_before_relaxing": "Si, Ni at 0.8 Å, Si at 1.6 Å", "on_the_relaxed_bare_face": "each element's outermost atom lies at a depth of 0.0 Å for Si and 0.7 Å for Ni", "note": "The lattice lengths are the unstrained crystal's, and the bare levels the strained film's.", "bare_work_function_eV": 4.83}, "fit": "4 cells of NiSi₂(111) on 3 of Bi(0001), with [1-10] along [10-10], in 53.2 Å² and 66 atoms; the film is strained by +3.1% and +3.1% in the plane and −1.7% along its normal", "values": {"work_of_separation_J_per_m2": 0.72, "shortest_distance_across_A": 2.77, "contact_potential_eV": 0.72}, "standard_errors": {}, "definitions": {"work_of_separation_J_per_m2": "The energy to part the interface into two relaxed slabs, with the film still strained.", "shortest_distance_across_A": "The shortest distance between an atom of the substrate and one of the film.", "contact_potential_eV": "The film's work function less the substrate's, on the bare faces that join."}, "search": ["the learned potential PET-MAD, with D3's dispersion, relaxed 32 placings, and has a work of separation of 0.80 J/m² for this one", "Bi ends, before relaxing and in one cell of its face, in Bi, Bi at 1.6 Å", "NiSi₂ ends, before relaxing and in one cell of its face, in Si, Ni at 0.8 Å, Si at 1.6 Å"], "other_endings": [], "bonding": "shortest distance across 2.77 Å (Si–Bi, the film's atom first); contacts within 1.17 times their covalent radii and 0.7 Å of both atoms' shortest: Si–Bi 3.8 per nm² at 2.77–3.03 Å, Ni–Bi 1.9 per nm² at 3.04 Å", "structure": {"cell_A": [[0.0, 7.835, 0.0], [-6.786, -3.918, 0.0], [0.0, 0.0, 35.84]], "symbols": "Bi Bi Bi Bi Bi Bi Bi Bi Bi Bi Bi Bi Bi Bi Bi Bi Bi Bi Si Ni Si Si Ni Si Si Ni Si Si Ni Si Si Ni Si Si Ni Si Si Ni Si Si Ni Si Si Ni Si Si Ni Si Si Ni Si Si Ni Si Si Ni Si Si Ni Si Si Ni Si Si Ni Si", "substrate_atoms": 18, "positions_from_the_learned_potential_A": [[-4.53, 2.62, 6.58], [-2.27, 3.92, 8.18], [-2.26, 1.3, 10.72], [-4.54, 2.59, 12.35], [-0.05, 0.06, 14.68], [-2.26, 1.34, 16.54], [-0.01, 2.62, 6.58], [-4.53, 0.01, 8.18], [-4.53, -2.61, 10.72], [-6.76, -1.29, 12.34], [-2.34, 3.89, 14.65], [-4.54, 5.19, 16.31], [-2.27, -1.3, 6.58], [-0.01, 0.01, 8.18], [-0.0, 5.22, 10.72], [-2.28, 6.51, 12.34], [-4.45, -0.01, 14.64], [-0.01, 5.22, 16.1], [-4.71, -2.28, 29.26], [-5.84, 3.59, 28.54], [-3.58, 3.59, 27.88], [-5.84, 3.6, 26.26], [-3.58, 3.6, 25.52], [-4.71, -2.28, 24.82], [-3.58, 3.59, 23.21], [-4.71, -2.28, 22.52], [-5.85, 3.6, 21.81], [-4.7, -2.3, 20.19], [-5.88, 3.59, 19.56], [-3.63, 3.65, 18.75], [-4.71, 1.64, 29.26], [-5.84, -0.32, 28.54], [-3.58, -0.32, 27.88], [-5.84, -0.32, 26.26], [-3.58, -0.32, 25.52], [-4.71, 1.64, 24.82], [-3.59, -0.32, 23.22], [-4.71, 1.64, 22.5], [-5.84, -0.32, 21.8], [-4.71, 1.63, 20.14], [-5.82, -0.35, 19.54], [-3.58, -0.35, 18.76], [-1.32, -0.32, 29.26], [-2.45, 5.55, 28.54], [-0.19, 5.55, 27.88], [-2.45, 5.56, 26.26], [-0.19, 5.56, 25.52], [-1.32, -0.32, 24.82], [-0.19, 5.56, 23.21], [-1.33, -0.31, 22.5], [-2.45, 5.55, 21.81], [-1.35, -0.28, 20.15], [-2.43, 5.56, 19.55], [-0.18, 5.54, 18.82], [-1.32, 3.6, 29.26], [-2.45, 1.63, 28.54], [-0.19, 1.63, 27.88], [-2.45, 1.64, 26.26], [-0.19, 1.64, 25.52], [-1.32, 3.6, 24.82], [-0.19, 1.64, 23.21], [-1.32, 3.59, 22.5], [-2.46, 1.64, 21.77], [-1.31, 3.58, 20.13], [-2.48, 1.68, 19.49], [-0.16, 1.64, 18.74]], "relaxed_positions_A": [[-4.53, 2.62, 6.58], [-2.27, 3.92, 8.18], [-2.26, 1.3, 10.72], [-4.54, 2.61, 12.34], [0.0, 0.02, 14.67], [-2.21, 1.26, 16.53], [-0.01, 2.62, 6.58], [-4.53, 0.01, 8.18], [-4.53, -2.61, 10.72], [-6.77, -1.29, 12.34], [-2.35, 3.84, 14.77], [-4.57, 5.19, 16.39], [-2.27, -1.3, 6.58], [-0.01, 0.01, 8.18], [-0.0, 5.22, 10.72], [-2.27, 6.52, 12.33], [-4.42, -0.07, 14.67], [0.02, 5.19, 16.12], [-4.72, -2.25, 29.3], [-5.85, 3.62, 28.58], [-3.58, 3.62, 27.92], [-5.84, 3.63, 26.3], [-3.58, 3.63, 25.56], [-4.71, -2.25, 24.86], [-3.58, 3.62, 23.25], [-4.72, -2.26, 22.54], [-5.85, 3.62, 21.81], [-4.71, -2.28, 20.2], [-5.87, 3.62, 19.56], [-3.62, 3.66, 18.81], [-4.72, 1.67, 29.3], [-5.85, -0.29, 28.58], [-3.58, -0.29, 27.92], [-5.84, -0.29, 26.3], [-3.58, -0.29, 25.56], [-4.71, 1.67, 24.86], [-3.59, -0.29, 23.26], [-4.72, 1.66, 22.53], [-5.84, -0.3, 21.81], [-4.73, 1.66, 20.16], [-5.82, -0.32, 19.55], [-3.59, -0.32, 18.8], [-1.32, -0.29, 29.3], [-2.45, 5.58, 28.58], [-0.19, 5.58, 27.92], [-2.45, 5.59, 26.3], [-0.19, 5.59, 25.56], [-1.32, -0.29, 24.86], [-0.2, 5.59, 23.25], [-1.33, -0.28, 22.52], [-2.46, 5.58, 21.81], [-1.35, -0.26, 20.16], [-2.45, 5.59, 19.56], [-0.19, 5.57, 18.86], [-1.32, 3.63, 29.3], [-2.45, 1.66, 28.58], [-0.19, 1.66, 27.92], [-2.45, 1.67, 26.3], [-0.19, 1.67, 25.56], [-1.32, 3.63, 24.86], [-0.19, 1.67, 23.26], [-1.32, 3.62, 22.52], [-2.46, 1.67, 21.79], [-1.31, 3.62, 20.14], [-2.48, 1.7, 19.52], [-0.17, 1.66, 18.77]], "largest_force_eV_per_A": 0.021}, "notes_on_the_results": {"warnings": ["Bi has few states at its Fermi level, which its faces, strain or doping can therefore move, and it's calculated without spin–orbit coupling."]}, "run_times": ["structure search with the learned potential PET-MAD and D3 (66 atoms): 147 s on 16 vCPUs (AMD EPYC).", "r²SCAN+rVV10 relaxation of a slab in our DFT code, 3 runs (18 to 66 atoms): 43 to 439 s each on 16 vCPUs (Intel Xeon).", "r²SCAN+rVV10 single point of a slab in our DFT code (66 atoms): 147 s on 60 vCPUs (Intel Xeon).", "r²SCAN+rVV10 single point of a slab in our DFT code, 2 runs (18 to 48 atoms): 47 to 179 s each on 16 vCPUs (AMD EPYC, Intel Xeon)."]}